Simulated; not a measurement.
{"formula": "C7H5LaO7S", "space_group": "P-1", "property": "surface energy and band edges", "of": {"face": "(1 -1 0)", "termination": "2 H (out of 3 H), with H (out of 3 H) at 0.19 Å and CHO2 at 0.60 Å beneath it as cut"}, "method": {"name": "r²SCAN+rVV10 on a slab, with HSE06 for the band edges that are marked so", "program": "dft", "known_error": "In our tests on ten faces, ionisation energies were on average 0.4 eV off in HSE06 and 0.8 in r²SCAN, and up to 1.1 and 1.7 too low (MgO), and seven faces' affinities 0.3 and 0.4 eV off on average, and up to 0.9 and 1.2; the surface energy is untested."}, "notes": ["The band edges are the crystal's own, and leave out the face's states in the gap.", "The cut isn't flat, but goes round some atoms.", "The cut breaks 2.2 La–O (2.49 Å) bonds per nm², besides 4.3 H···O (1.67 to 1.85 Å) hydrogen bonds, for the two new faces together.", "The slab is bare and stoichiometric. A learned potential (PET-OMat) chose its cut and starting positions, from which r²SCAN+rVV10 relaxed it, with its middle held. A reconstruction may have been missed.", "The remaining notes are on the crystal's structure and ground state.", "The gap in r²SCAN+rVV10 is typically 20 to 30% too narrow, by our tests."], "caution": "Some of these results are doubtful; see the notes after them.", "structure": {"cell": {"a": 6.189, "b": 8.116, "c": 9.876, "alpha": 111.6, "beta": 93.8, "gamma": 93.27}, "sites": [["La", "2i", 0.2391, 0.3524, 0.044], ["H", "2i", 0.3184, 0.9284, 0.6044], ["H", "2i", 0.3267, 0.3293, 0.4507], ["H", "2i", 0.3262, 0.8132, 0.334], ["H", "2i", 0.31, 0.7901, 0.9344], ["H", "2i", 0.4067, 0.9283, 0.0837], ["C", "2i", 0.0042, 0.194, 0.4074], ["C", "2i", 0.0066, 0.6788, 0.2887], ["C", "2i", 0.1805, 0.8469, 0.533], ["C", "2i", 0.1818, 0.3562, 0.6478], ["C", "2i", 0.1835, 0.2966, 0.4967], ["C", "2i", 0.1849, 0.7834, 0.3831], ["C", "2i", 0.3836, 0.4485, 0.7389], ["O", "2i", 0.0214, 0.6112, 0.1457], ["O", "2i", 0.0732, 0.7401, 0.8303], ["O", "2i", 0.1321, 0.0453, 0.8457], ["O", "2i", 0.2359, 0.1045, 0.1839], ["O", "2i", 0.4245, 0.4255, 0.8603], ["O", "2i", 0.4378, 0.8202, 0.0058], ["O", "2i", 0.4821, 0.4598, 0.2987], ["S", "2i", 0.0097, 0.1198, 0.2184]], "relaxed_in": "r²SCAN+rVV10", "starting_structure": "a measured one from the Crystallography Open Database", "slab": {"atoms": 210, "thickness_A": 24.9, "surface_cell": {"a": 9.88, "b": 9.92, "gamma": 70.0}}}, "values": {"surface_energy_J_per_m2": 0.29, "ionisation_energy_eV": 6.07, "electron_affinity_eV": 2.65, "ionisation_energy_hse06_eV": 6.5, "electron_affinity_hse06_eV": 2.26, "gap_at_face_eV": 3.12, "filled_surface_states_above_valence_top_eV": 0.3, "tensile_surface_stress_averaged_over_directions_N_per_m": 0.4, "outer_atoms_move_out_from_slab_middle_A": {"H": {"least": -0.3, "greatest": -0.12}}}, "ground_state": {"method": "r²SCAN+rVV10", "program": "dft", "energy_above_hull_meV_per_atom": 159, "magnetic_order": "none"}, "notes_on_the_results": {"notes": ["Relaxing moves H atoms by up to 1.1 Å, so the values are of a face that has rearranged, and may no longer end as it was cut."]}, "run_times": {"this_property": ["The learned potential PET-OMat, first guess at the structure, which DFT may not use (42 atoms): 34 s on 4 vCPUs (AMD EPYC).", "The learned potential PET-OMat, screening and relaxations of candidate slabs, 4 runs: from 4.9 min (at most 128 atoms, 1 face) to 25 min (at most 128 atoms, 14 faces) on 16 vCPUs (AMD EPYC), summing to 47 min.", "r²SCAN+rVV10 relaxation in a fixed cell, 7 runs (cell with vacuum): from 60 s (84 atoms, 4 k-points, 11 steps) to 4.0 min (126 atoms, 4 k-points, 32 steps) on 16 vCPUs (Intel Xeon), summing to 13 min.", "r²SCAN+rVV10 single point, 13 runs: from 8 s (42 atoms, 36 k-points) to 2.4 min (210 atoms, 9 k-points, cell with vacuum) on 16 vCPUs (Intel Xeon), summing to 9.6 min.", "r²SCAN+rVV10 single point with band energies, 5 runs: from 5 s (42 atoms, 18 k-points, bands at 1 k-point) to 4.9 min (210 atoms, 9 k-points, bands at 14 k-points, cell with vacuum) on 16 vCPUs (Intel Xeon), summing to 8.5 min.", "HSE06 single point with band energies (42 atoms, 18 k-points, bands at 2 k-points): 35 s on 16 vCPUs (Intel Xeon).", "HSE06 single point, 3 runs (4 k-points, cell with vacuum): from 2.0 min (84 atoms) to 3.1 min (126 atoms) on 16 vCPUs (Intel Xeon), summing to 7.7 min.", "Together these used 23 vCPU-hours.", "These runs were for 4 cuts of its faces together."]}}